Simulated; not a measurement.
{"formula": "Zr3Ag", "space_group": "Pm-3n", "property": "relaxed structure and formation energy", "method": {"name": "r²SCAN", "program": "dft", "known_error": "On alloys and other crystals with few anions or none in our tests, it missed measured formation enthalpies by 0.05 eV per atom and volumes by 1.5% on average. Its competing phases and elements may have used any of our builds. Put on one zero, their energies agreed within 0.13 meV per atom in nine of ten, but about one magnetic run in fifty ended in another state."}, "notes": ["A learned potential took the relaxation's first steps, and DFT finished it. No distortion of lower symmetry was looked for, except any that an order of spins or orbitals brings, so the crystal may be unstable against one.", "The hull is built from a list of measured and predicted phases of these elements, in the same method. Most of those were relaxed by a learned potential and then loosely by DFT, which in a few left the potential's cell as it was.", "In our tests the cohesive energies of 22 transition metals missed by 0.4 eV per atom on average, and a compound carries its elements' errors in proportion.", "The states at the Fermi level are averaged over about 0.1 eV.", "The formation energy is relative to ω-Zr (lower in r²SCAN than its usual form) and fcc Ag."], "structure": {"cell": {"a": 5.547}, "sites": [["Zr", "6c", 0.25, 0, 0.5], ["Ag", "2a", 0, 0, 0]], "relaxed_in": "r²SCAN", "before_relaxation": {"source": "a calculated one from the Alexandria database", "space_group": "Pm-3n", "cell": {"a": 5.562}, "sites": [["Zr", "6c", 0.25, 0, 0.5], ["Ag", "2a", 0, 0, 0]]}}, "values": {"formation_energy_eV_per_atom": -0.008, "energy_above_hull_meV_per_atom": 65, "cohesive_energy_eV_per_atom": 4.99, "band_gap_eV": 0.0, "states_at_fermi_level_per_eV_per_atom": 1.26, "unenhanced_sommerfeld_coefficient_mJ_per_K2_per_mol_of_atoms": 2.96, "density_g_per_cm3": 7.42, "volume_Å3_per_atom": 21.33, "magnetic_order": "none", "dimensions_of_bonding": 3, "is_polar": false, "nearest_neighbours_Å": {"Zr–Zr": 2.77, "Zr–Ag": 3.1}, "neighbours": {"Zr": "10 Zr (2 at 2.77 and 8 at 3.40 Å) and 4 Ag at 3.10 Å", "Ag": "12 Zr at 3.10 Å [icosahedron]"}, "lowest_mixture_of_other_formulas": [{"formula": "Zr2Ag", "space_group": "I4/mmm", "share_of_atoms": 0.75, "formation_energy_eV_per_atom": -0.097, "structure_is_from": "the Materials Project"}, {"formula": "Zr", "share_of_atoms": 0.25}], "energy_above_that_mixture_meV_per_atom": 65}, "measured": ["Measured on Zr3Ag (P4/mmm): volume 20.78 Å³/atom (diffraction)."], "notes_on_the_results": {"notes": ["Learned potentials relaxed some other structures of this formula and put them higher, and DFT didn't calculate them. The nearest is in space group Pm-3m, and is estimated to lie about 80 meV per atom higher.", "The relaxed crystal is itself among the listed phases, one built by analogy with a form of Zr₃Au.", "No lower state came from starting with parallel or opposed spins."]}, "run_times": {"relaxation_and_ground_state": ["The learned potential PET-MAD, first guess at the structure, which DFT may not use (8 atoms): 9 s on 4 vCPUs (AMD EPYC).", "r²SCAN single point, 12 runs: from 8 s (8 atoms, 256 k-points, light settings) to 82 s (16 atoms, 128 k-points, spin-polarised, light settings) on 4 vCPUs (Intel Xeon), summing to 5.1 min.", "r²SCAN single point, 4 runs (16 atoms, 128 k-points, spin-polarised, light settings): 20 to 37 s each on 16 vCPUs (Intel Xeon), summing to 1.7 min.", "r²SCAN relaxation (8 atoms, 256 k-points, 4 steps): 16 s on 4 vCPUs (Intel Xeon).", "r²SCAN single point with band energies (8 atoms, 256 k-points, bands at 68 k-points): 21 s on 4 vCPUs (Intel Xeon).", "Together these used 51 vCPU-minutes."]}}